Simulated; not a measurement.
{"formula": "K3BSe3", "space_group": "C2/c", "property": "orbital make-up of the electronic states", "method": {"name": "r²SCAN+rVV10, with Löwdin's projections of the states", "program": "our DFT code", "known_error": "In our tests on 61 crystals, our DFT code and VASP agreed within 0.05 eV on a centre and 1 point on a share nine times in ten, but another choice of orbitals often changes a share by 10 to 60% of itself, and typically moves a centre by 0.1 eV, or by 0.3 for an early metal's d and 0.7 for a metal's p."}, "notes": ["Our DFT code projects the states on free atoms' orbitals, made orthogonal by Löwdin's method, and our own script averages over energy, so counts and shares are approximate.", "A shell's centre is the mean energy of the middle 80% of its filled states, over all its element's atoms, and its marks are the means around their 10% and 90% points. Its count includes its share of the bonds, so a formally empty shell has one too.", "Energies are from the valence-band top, and states are counted down to −17 eV. A shell may have gaps between its marks, so its centre is a mean and needn't be a level. Weight in a distant band can pull a mark far out, and the centre too.", "The shares of the highest filled and the lowest empty state are means over any states that are degenerate with them. Those within 0.3 eV can differ, since a flatter band nearby can outweigh that state.", "The rest of the states lies in shells that aren't named, such as most elements' outer s, or in no orbital, as between the atoms. Most metals' empty p shells aren't projected on, so their neighbours' counts and shares take in part of that weight.", "These states are calculated without spin–orbit coupling, which would split Se 4p.", "The remaining notes are on the crystal's structure and ground state.", "The gap in r²SCAN+rVV10 is typically 20 to 30% too narrow, by our tests."], "structure": {"cell": {"a": 13.111, "b": 7.369, "c": 9.595, "beta": 115.82}, "sites": [["K", "4c", 0.25, 0.25, 0], ["K", "8f", 0.0991, 0.21, 0.5014], ["B", "4e", 0, 0.5779, 0.25], ["Se", "4e", 0, 0.8491, 0.25], ["Se", "8f", 0.1273, 0.4454, 0.2381]], "relaxed_in": "r²SCAN+rVV10", "starting_structure": "a calculated one from the Open Quantum Materials Database"}, "values": {"filled_shells": {"K 3p": {"electrons_per_atom": 6.0, "centre_eV": -13.49, "lower_mark_eV": -13.7, "upper_mark_eV": -13.2}, "B 2p": {"electrons_per_atom": 2.3, "centre_eV": null, "lower_mark_eV": null, "upper_mark_eV": -2.4}, "Se 4p": {"electrons_per_atom": 4.8, "centre_eV": -1.63, "lower_mark_eV": -4.3, "upper_mark_eV": -0.4}}, "shares_within_0.3_eV_of_the_valence_band_top_percent": {"Se 4p": 97, "the rest": 2}, "shares_within_0.3_eV_of_the_conduction_band_bottom_percent": {"B 2p": 54, "Se 4p": 21, "the rest": 25}, "shares_of_the_highest_filled_state_percent": {"Se 4p": 98, "the rest": 2}, "shares_of_the_lowest_empty_state_percent": {"B 2p": 51, "Se 4p": 15, "the rest": 33}}, "ground_state": {"method": "r²SCAN+rVV10", "program": "our DFT code", "energy_above_hull_meV_per_atom": 12, "magnetic_order": "none"}, "notes_on_the_results": {"notes": ["Part of B 2p lies far down, among the s bands, which pull its lower mark down to −12.0 eV, and can pull its centre too, which comes out at −5.17 eV, so neither is given as a value.", "The highest energy at which K 3p holds most of the states is −13.36 eV, and the next band begins 0.20 eV above that.", "The remaining notes are on the crystal's structure and ground state.", "The crystal lies 12 meV per atom above another structure of this formula, one built by analogy with a form of K₃BS₃, in space group P2_1/c."]}, "run_times": {"this_property": ["Our DFT code, r²SCAN+rVV10 single point with density of states (14 atoms, 75 k-points, 700-point k-mesh for the density of states): 2.2 min on 16 vCPUs (Intel Xeon)."]}}